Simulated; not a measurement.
{"formula": "KAgMnI4", "space_group": "I-4", "property": "magnetocrystalline anisotropy and orbital moments", "method": {"name": "r²SCAN with spin–orbit coupling, in the projected form, by second variation", "program": "dft", "known_error": "On insulators with first-row d³ or high-spin d⁵ ions in our tests, it missed the measured anisotropy by up to 0.35 meV per magnetic atom. On eight of those in the DFT code, second variation missed by up to 0.13 meV, which was half of that crystal's measured value, and gave the wrong sign for one with a tiny anisotropy. r²SCAN has no unique form for spins that can tilt. On 60 random magnets with small cells, in the DFT code but with older PAW data and coarser k-meshes, the spin–orbit part in its multicollinear form, which we trust less, differed from the projected form's by a median of 21%, and had the other sign for 6. In the projected form, second variation came within 10% of self-consistent runs for 56 of the 58 of those that had both."}, "notes": ["These values belong to the calculated collinear order, which may well not be the real one, and another order would have others.", "In the calculated order, spins are opposed in half of the Mn–Mn pairs at 7.10 Å and in all at 7.83 Å. The real crystal's pattern can be another.", "Spin–orbit coupling is added to the collinear state by second variation. In r²SCAN the spin moments within atomic spheres are Mn ±4.50 μB. This calculation leaves out the U, so its moments and gap differ from the ground state's. Without spin–orbit coupling, and on a rough k-mesh, the gap is about 2.6 eV.", "None of the insulators with first-row d³ or high-spin d⁵ ions that we set against measurement had a measured anisotropy over 0.3 meV per magnetic atom. Where the calculated one was larger, PBE and r²SCAN have differed by as much as a factor of two or three.", "The anisotropy is for 0 K, and includes the dipolar energy. We haven't tested the orbital moments against measurements.", "The remaining notes are on the crystal's structure and ground state.", "In our tests on five chlorides and bromides, the gap in r²SCAN with a U was up to 1.5 eV too narrow.", "With spin–orbit coupling a gap in r²SCAN+U+rVV10 is usually too narrow, so it needn't be nearer the real one than the gap without.", "r²SCAN+U+rVV10 can choose the wrong magnetic order, or give one to a crystal that really has none."], "caution": "The crystal's structure or ground state is in some doubt; see the notes after the results.", "values": {"anisotropy_constant_MJ_per_m3": 0.45, "anisotropy_energy_meV_per_magnetic_atom": 0.76, "easy_axis": "c", "hard_axis": "[−0.80 1 0]", "direction_is_clear_of_the_known_error": true, "orbital_moments_μB": {"spins along c": {"Mn": 0.039, "I": 0.001}, "spins along [1 0.80 0]": {"Mn": 0.018, "I": 0.002}}}, "structure": {"cell": {"a": 7.829, "c": 8.902}, "sites": [["K", "2a", 0, 0, 0], ["Ag", "2b", 0, 0, 0.5], ["Mn", "2c", 0, 0.5, 0.25], ["I", "8g", 0.2049, 0.2283, 0.3338]], "relaxed_in": "r²SCAN+U+rVV10 (U = 1.7 eV on Mn)", "starting_structure": "a calculated one from the Alexandria database"}, "ground_state": {"method": "r²SCAN+U+rVV10", "program": "dft", "energy_above_hull_meV_per_atom": 63, "magnetic_order": "antiferromagnetic"}, "notes_on_the_results": {"notes": ["The easiest direction is c. Spins along [1 0.80 0] cost 0.76 meV per magnetic atom more, and along [−0.80 1 0], the hardest, 0.80. The barrier between the first two is K = 0.45 MJ/m³. The order has less symmetry than the crystal, and this is for the domain whose spins are reversed by the shortest step along [1 −1 1] and kept by that along [111].", "In meV per magnetic atom, the energy along [1 0.80 0] less that along c is made of +0.76 from spin–orbit coupling in second variation and +0.00 from the dipolar fields between the atoms (without a sample's shape). Half the change in each element's spin–orbit energy is K +0.00, Ag −0.01, Mn +0.38, I +0.37. That splits what two elements cause together equally between them, and would add up to the first part if second order were exact.", "Orbital moments are means over a site's atoms, projected on orthogonalised (Löwdin) atomic orbitals, in second variation, and positive where parallel to the atom's spin.", "The dipolar part is summed over the spin density of the run without spin–orbit coupling. It leaves out each atom's field on itself, taking an atom to be all the points that lie nearest to it.", "In its projected form, r²SCAN sees the spin density only along the direction that is being tested, so a tilt of the spins away from that direction has no exchange field.", "The finest k-mesh has 144 points, with a smearing of 0.05 eV. The directions are compared by their free energies at that smearing. The PAW data and the cutoff, of 528 eV, are the defaults of the DFT code.", "The remaining notes are on the crystal's structure and ground state.", "The crystal's relaxation moved far from the starting structure.", "The spins lie 7.1 Å or more apart and hardly couple, so they would be paramagnetic at all but the lowest temperatures."]}, "run_times": {"this_property": ["r²SCAN single point (14 atoms, 18 k-points, spin-polarised): 24 s on 8 vCPUs (Intel Xeon).", "NumPy and SciPy, dipolar sum over the spin density: 13 s on 8 vCPUs (Intel Xeon).", "r²SCAN single point with force-theorem magnetic anisotropy, continued from the converged state, 2 runs (14 atoms, 18 k-points, spin-polarised): 62 s and 3.1 min (144-point k-mesh for the non-self-consistent bands) on 8 vCPUs (Intel Xeon).", "Together these used 38 vCPU-minutes."]}}